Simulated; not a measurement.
{"formula": "CaPd2GaGe", "space_group": "P4/nmm", "property": "electric field gradients and quadrupole couplings", "method": {"name": "r²SCAN", "program": "our DFT code", "known_error": "In our tests on 74 crystals, 83 quadrupole couplings of various elements lay typically 10% from the measured ones, and within 25% four times in five, though small ones can be far off."}, "notes": ["The gradients are for atoms at rest. Vzz is the tensor's principal value of largest size. A coupling is the size of eQVzz/h, for the isotope's tabulated quadrupole moment Q (Stone, IAEA, INDC(NDS)-0833, 2021). A site's number counts its element's sites in the structure's order."], "caution": "Some of these results are doubtful; see the notes after them.", "values": {"sites": {"Ca": {"Vzz_1e21_V_per_m2": 0.75, "asymmetry": 0.0, "isotope": "43Ca", "quadrupole_coupling_size_MHz": 0.739, "highest_NQR_line_MHz": 0.158}, "Pd1": {"Vzz_1e21_V_per_m2": 3.23, "asymmetry": 0.0, "isotope": "105Pd", "quadrupole_coupling_size_MHz": 51.6, "highest_NQR_line_MHz": 15.5}, "Pd2": {"Vzz_1e21_V_per_m2": -2.51, "asymmetry": 0.0, "isotope": "105Pd", "quadrupole_coupling_size_MHz": 40.0, "highest_NQR_line_MHz": 12.0}, "Ga": {"Vzz_1e21_V_per_m2": -3.11, "asymmetry": 0.0, "Vzz_axis": "along c", "isotope": "69Ga", "quadrupole_coupling_size_MHz": 12.9, "highest_NQR_line_MHz": 6.44}, "Ge": {"Vzz_1e21_V_per_m2": -1.36, "asymmetry": 0.0, "isotope": "73Ge", "quadrupole_coupling_size_MHz": 6.44, "highest_NQR_line_MHz": 1.07}}}, "structure": {"origin_choice": 2, "cell": {"a": 4.225, "c": 10.486}, "sites": [["Ca", "2c", 0.25, 0.25, 0.2466], ["Pd", "2a", 0.75, 0.25, 0], ["Pd", "2c", 0.25, 0.25, 0.6357], ["Ga", "2b", 0.75, 0.25, 0.5], ["Ge", "2c", 0.25, 0.25, 0.871]], "relaxed_in": "r²SCAN", "starting_structure": "a calculated one from the Open Quantum Materials Database"}, "ground_state": {"method": "r²SCAN", "program": "our DFT code", "energy_above_hull_meV_per_atom": 26, "magnetic_order": "none"}, "notes_on_the_results": {"notes": ["By Löwdin's projections, Ga's p orbital along the axis of Vzz holds 0.85 electrons, and the two across it 0.69 each on average. These counts move charge from anions to cations, so they compare only between sites with like neighbours, and to about 0.03 electron. In our tests an imbalance of under 0.2 electron followed the gradient poorly.", "The gradient at Pd1 and Pd2 is what is left of large parts that cancel. In our repeats of gradients over 0.3 × 10²¹ V/m² that passed our other checks, our DFT code's and VASP's sizes differed by over a quarter at 3 of 36 sites of Pd and 12 of 55 of Pt.", "At Ca, Pd1, Pd2 and Ge, a coarser mesh of k-points may change the gradient by up to a quarter, or by 0.04 × 10²¹ V/m² where it is small."]}, "run_times": {"this_property": ["Our DFT code, r²SCAN single point with electric field gradients (10 atoms, 2,250 k-points): 22 s on 16 vCPUs (AMD EPYC).", "Our DFT code, r²SCAN single point with electric field gradients (10 atoms, 968 k-points): 31 s on 4 vCPUs (AMD EPYC).", "Our DFT code, r²SCAN single point (10 atoms, 486 k-points): 33 s on 4 vCPUs (AMD EPYC).", "Together these used 10 vCPU-minutes."]}}